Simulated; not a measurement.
{"formula": "Cu2PS4", "space_group": "I-42m", "property": "electric field gradients and quadrupole couplings", "method": {"name": "r²SCAN", "program": "dft", "known_error": "In our tests on 74 crystals, none a known magnet or with a U, 83 quadrupole couplings lay typically 10% from the measured ones, but small ones can be far off, and in four salts with nearly degenerate d orbitals Fe's Mössbauer splittings were mostly 1.6 to 3 times too large."}, "notes": ["The gradients are for atoms at rest. Vzz is the tensor's principal value of largest size. A coupling is the size of eQVzz/h, for the isotope's tabulated quadrupole moment Q (Stone, IAEA, INDC(NDS)-0833, 2021).", "The gradients are those of the magnetic state, whose order, uneven filling of the orbitals or slight distortion can give a site a gradient or an asymmetry that the structure's symmetry forbids. Where it makes a site's atoms differ, the largest is given. An NQR line leaves out the hyperfine field of that order, which would split it."], "caution": "Some of these results are doubtful; see the notes after them.", "structure": {"cell": {"a": 5.531, "c": 8.917}, "sites": [["Cu", "4d", 0, 0.5, 0.25], ["P", "2a", 0, 0, 0], ["S", "8i", 0.2238, 0.2238, 0.1214]], "relaxed_in": "r²SCAN", "starting_structure": "a calculated one from the Alexandria database"}, "values": {"sites": {"Cu": {"Vzz_1e21_V_per_m2": -1.81, "asymmetry": 0.0, "Vzz_axis": "along c", "isotope": "63Cu", "quadrupole_coupling_size_MHz": 9.61, "highest_NQR_line_MHz": 4.8}, "P": {"Vzz_1e21_V_per_m2": -0.03}, "S": {"Vzz_1e21_V_per_m2": 16.3, "asymmetry": 0.37, "isotope": "33S", "quadrupole_coupling_size_MHz": 27.3, "highest_NQR_line_MHz": 14.0}}}, "ground_state": {"method": "r²SCAN", "program": "dft", "energy_above_hull_meV_per_atom": 0, "magnetic_order": "ferromagnetic"}, "notes_on_the_results": {"notes": ["By Löwdin's projections, Cu's d orbitals hold 9.67 electrons, and dxy + dx²−y² − (dxz + dyz)/2 − dz² is −0.10, with z along the axis of Vzz. These counts move charge from anions to cations, so they compare only between sites with like neighbours, and to about 0.03 electron. A positive imbalance makes Vzz more positive, but uneven p orbitals, which aren't counted, often outweigh it.", "At P and S, a coarser mesh of k-points may change the gradient by up to a quarter, or by 0.04 × 10²¹ V/m² where it is small.", "At P the asymmetry comes out as 0.00. Only Vzz is given as a value, and it shows only that the gradient is near zero, since in a metal so small a one may be mostly the k-mesh's noise.", "The remaining notes are on the crystal's structure and ground state.", "DFT often gives a metal weak moments that the real one lacks, so this one's may not be real."]}, "run_times": {"this_property": ["r²SCAN single point with electric field gradients, 2 runs (7 atoms, spin-polarised): 31 s (1,600 k-points) and 62 s (15×15×15 k-mesh) on 16 vCPUs (AMD EPYC).", "r²SCAN single point (7 atoms, 9×9×9 k-mesh, spin-polarised): 72 s on 4 vCPUs (AMD EPYC).", "Together these used 30 vCPU-minutes."]}}